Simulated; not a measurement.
{"property": "core-level binding energies and their shifts (XPS)", "surface": "bare TiN(100)", "species": "CO2 (carbon dioxide), adsorbed whole. Its C is bonded to 1 N of the surface; 2 of its O are each bonded to 1 Ti of the surface.", "structure_from": "r²SCAN+rVV10 in our DFT code relaxed it, after a search with a learned potential. It's the lowest structure found in which the adsorbate stays whole, and its reactions, which may lead lower, weren't searched for. In that functional it lies at -1.13 eV from the clean slab and the free adsorbate.", "series": ["Core levels after adsorption of oxidants on bare TiN(100), changing the oxidant", "Core levels after adsorption of CO2 on the metals, nitrides and oxides that meet in selective deposition, changing the surface"], "slab": "The slab was cut from the bulk crystal, with 4 atomic layers. The lowest 2 are held at the bulk's places. Here its cell has 52 Ti, 52 N, 2 O and C in all, on 1.16 nm², which makes 0.86 of the added species per nm².", "definition": "A binding energy is the energy that takes one electron out of that atom's core shell, with the other electrons relaxed and the nuclei held, as in the main line of an X-ray photoelectron spectrum (XPS). It counts from the Fermi level. For a shift from a gas, the clean face's work function is added. A shift is this line less the other, so that a positive one is a higher binding energy. Its initial-state part is the change in the depth of the shell's Kohn–Sham level without a hole, and its final-state part is the rest, which is negative where the hole is better screened. Satellites, multiplets and vibrations are left out.", "method": "Plane-wave PAW DFT in VASP 6.6.1, in r²SCAN, RPBE and PBEsol, all on that one structure, with a cutoff of 450 eV, real-space projectors, Gaussian smearing of 0.15 eV, a Γ-centred 3×3 mesh, and the Coulomb kernel cut off across the vacuum. The PAW files are Ti_sv, N_GW, O and C. Each energy is the difference of two self-consistent total energies, with and without the hole (ΔSCF). The hole is spherical and has no spin, and the rest of the core is frozen. The runs have no spin. The electron goes to the Fermi level. Our own classical correction, for a charge and its mirror image with the calculated dipole, takes out the repulsion of the hole's periodic images. Charges are Bader's, from critic2, and count the hole's own. They're only a rough guide to a shift, since a hole makes its atom's basin swell, and the border between two atoms of one element moves easily. So a species' gain of Bader electrons overstates what the hole draws from the slab, most of all where its atom is bonded to the surface. A bond here is a distance within about 0.4 Å of the sum of two covalent radii.", "scale": "The calculation gives only differences, so each functional is made to match one measured line of each element, which no shift depends on: O 1s at 539.9 eV in H2O gas (as given by Ozaki et al., 2016); C 1s at 290.84 eV in CH4 gas (as given by Wang and Chong, 2025); Ti 2p3/2 at 453.8 eV from the Fermi level in titanium (as given by the X-Ray Data Booklet); N 1s at 405.52 eV in NH3 gas (as given by Jana and Herbert, 2023).", "known_errors": "Our lab check was on faces of metals, clean and with atoms or small molecules. r²SCAN missed 19 measured shifts of the substrate's own top atoms by 0.07 eV on average, or 20% of their mean size (RPBE by 0.06 eV and PBEsol by 0.06 eV), and by 0.1 at most, and had the right sign in 15 of the 15 of 0.2 eV or more. It missed 34 binding energies by 0.20 eV on average, or 0.05% (RPBE by 0.26 eV and PBEsol by 0.27 eV), and by 0.7 at most. In a change of those from one species or surface to another it missed by 0.29 eV, or 23% of the changes' mean size. That met our own marks. It had no case like this one, with such a species on this sort of substrate, so these values' errors may be larger. The scale of Ti is set in a metallic crystal, and carries over to other materials less well. On such scales r²SCAN's binding energies of gases were off from measurements by -0.1 to +0.1 eV for Sn, -1.2 to -0.3 eV for Ti, -1.1 to -0.3 eV for Cr, +0.3 to +0.4 eV for Fe and +0.2 to +0.9 eV for Co (at most 0.3%), and no other element was tested. A distance between such a line and another element's has that error too, and shifts between like compounds should be surer. On the molecules by which we chose the PAW files, r²SCAN's shifts differed on average from those of all-electron PySCF, whose whole core relaxes, by 0.03 eV for O (2%; 8 molecules; 0.05 eV in the final-state part alone), 0.05 eV for C (1%; 10 molecules; 0.03 eV in the final-state part alone), 0.09 eV for Ti (3%; 3 molecules; 0.10 eV in the final-state part alone) and 0.04 eV for N (1%; 8 molecules; 0.02 eV in the final-state part alone). In tests on Al, Cu or Ru, a line moved by 0.02 eV on average and 0.07 at most with the holes twice as far apart, at the same coverage (6 holes, in PBEsol); by 0.01 eV on average and 0.02 at most with a finer k-mesh (6 holes, in PBEsol); by 0.04 eV on average and 0.14 at most with a cutoff of 600 eV and exact projectors (6 holes, in r²SCAN). At the top of a tall species the holes' distance moved one by 0.11 eV. No thicker slab of a metal was tested. No shift of a surface species from a free molecule was checked against measurements, and such a one also has the error of the face's vacuum level. The lines are for this coverage, and include the field of the species in the other cells. In three PBEsol tests outside metals, a quarter of the coverage moved a line by 0.14 to 0.37 eV, or 14 to 27% of the species' change to the vacuum level. A line also depends on its structure: bonds 0.02 Å shorter moved one molecule's Hf 4f by 0.22 eV.", "substrate": {"about": "Its own lines are of a hole in a supercell of 128 atoms of the bulk crystal, at the slab's calculated lattice. The scales' crystals have lattices of their own, so even a pure metal's line can differ a little from the one that sets its scale.", "binding_energy_eV": {"Ti 2p3/2": {"r²SCAN": 454.73, "RPBE": 454.75, "PBEsol": 454.76}, "N 1s": {"r²SCAN": 397.22, "RPBE": 397.22, "PBEsol": 397.43}}, "clean_face's_work_function_eV": {"r²SCAN": 2.71, "RPBE": 2.63, "PBEsol": 2.91}, "work_function_with_the_species_in_r²SCAN_eV": 3.55}, "lines": [{"line": "O 1s", "atom": "O1", "which_is": "O in CO2, bonded to C, and to Ti of the surface", "atoms_like_it_with_itself": 2, "bond_lengths_ang": {"C": [1.27], "surface Ti": [2.21]}, "height_over_the_clean_face's_outermost_heavy_atom_ang": 1.9, "binding_energy_eV": {"r²SCAN": 531.47, "RPBE": 531.36, "PBEsol": 531.45}, "shifts": [{"from": "free CO2's O bonded to C", "eV": {"r²SCAN": -7.27, "RPBE": -7.27, "PBEsol": -7.07}, "initial-state_part_in_r²SCAN_eV": -3.05, "final-state_part_in_r²SCAN_eV": -4.22}], "in_r²SCAN": {"bader_charge_without_and_with_the_hole_e": [-1.23, -0.75], "species'_gain_of_bader_electrons_with_the_hole": 0.7, "correction_for_the_hole's_images_already_included_eV": -0.01}}, {"line": "C 1s", "atom": "C2", "which_is": "C in CO2, bonded to 2 O, and to N of the surface", "atoms_like_it_with_itself": 1, "bond_lengths_ang": {"O": [1.27, 1.27], "surface N": [1.4]}, "height_over_the_clean_face's_outermost_heavy_atom_ang": 1.3, "binding_energy_eV": {"r²SCAN": 288.12, "RPBE": 287.88, "PBEsol": 288.0}, "shifts": [{"from": "free CO2's C bonded to 2 O", "eV": {"r²SCAN": -6.8, "RPBE": -6.66, "PBEsol": -6.47}, "initial-state_part_in_r²SCAN_eV": -1.65, "final-state_part_in_r²SCAN_eV": -5.15}], "in_r²SCAN": {"bader_charge_without_and_with_the_hole_e": [1.99, 0.55], "species'_gain_of_bader_electrons_with_the_hole": 1.36, "correction_for_the_hole's_images_already_included_eV": 0.0}}, {"line": "Ti 2p3/2", "atom": "Ti3", "which_is": "surface Ti bonded to 5 N, and to O of the species", "atoms_like_it_with_itself": 2, "bond_lengths_ang": {"N": [2.0, 2.08, 2.12, 2.15, 2.23], "species O": [2.21]}, "height_over_the_clean_face's_outermost_heavy_atom_ang": 0.0, "binding_energy_eV": {"r²SCAN": 455.04, "RPBE": 455.01, "PBEsol": 455.0}, "shifts": [{"from": "the substrate's own line", "eV": {"r²SCAN": 0.31, "RPBE": 0.26, "PBEsol": 0.25}, "initial-state_part_in_r²SCAN_eV": 0.44, "final-state_part_in_r²SCAN_eV": -0.13}], "in_r²SCAN": {"bader_charge_without_and_with_the_hole_e": [1.91, 1.53], "correction_for_the_hole's_images_already_included_eV": 0.0}}, {"line": "N 1s", "atom": "N4", "which_is": "surface N bonded to 5 Ti, and to C of the species", "atoms_like_it_with_itself": 1, "bond_lengths_ang": {"Ti": [2.13, 2.23, 2.23, 2.26, 2.26], "species C": [1.4]}, "height_over_the_clean_face's_outermost_heavy_atom_ang": -0.1, "binding_energy_eV": {"r²SCAN": 397.86, "RPBE": 397.8, "PBEsol": 397.99}, "shifts": [{"from": "the substrate's own line", "eV": {"r²SCAN": 0.64, "RPBE": 0.58, "PBEsol": 0.56}, "initial-state_part_in_r²SCAN_eV": 0.14, "final-state_part_in_r²SCAN_eV": 0.5}], "in_r²SCAN": {"bader_charge_without_and_with_the_hole_e": [-1.66, -1.41], "correction_for_the_hole's_images_already_included_eV": 0.0}}], "agreement_of_the_functionals": {"shifts_whose_sign_they_agree_on": 4, "shifts_whose_sign_they_disagree_on": 0, "their_mean_span": "0.17 eV, or 5% of the shifts' mean size"}, "clean_face's_top_atoms'_binding_energies_in_r²SCAN_eV": ["N bonded to 5 Ti, 0.0 Å deep: 396.83", "Ti bonded to 5 N, 0.2 Å deep: 454.80", "N bonded to 6 Ti, 2.2 Å deep: 397.44", "Ti bonded to 6 N, 2.2 Å deep: 454.55"], "structure": {"about": "In Å, with z along the outward normal. The atoms with lines are numbered, and the rest of the species and the slab's nearest atoms follow.", "cell_ang": [[10.77, 0.0, 0.0], [0.0, 10.77, 0.0], [0.0, 0.0, 19.0]], "atoms": ["O1 0.00 0.00 0.00", "C2 -0.22 1.13 -0.55", "Ti3 0.20 -1.06 -1.92", "N4 -0.22 1.13 -1.95", "O -0.44 2.25 0.00", "N 0.61 -3.02 -1.87", "N 0.19 -0.95 -4.00", "N -1.89 -1.36 -1.92", "Ti -0.22 1.13 -4.09", "N 2.28 -0.52 -1.92", "Ti -0.64 3.31 -1.92", "Ti -2.43 0.69 -2.08", "Ti 1.99 1.56 -2.08", "Ti 0.61 -3.01 -4.06", "Ti -1.47 -3.45 -2.05", "Ti 2.69 -2.60 -2.05", "N -0.63 3.20 -4.00", "Ti -1.86 -1.36 -4.05", "N -2.29 0.71 -4.06", "N 1.85 1.54 -4.06", "N -2.72 2.78 -1.92", "Ti 2.24 -0.54 -4.05", "N 1.45 3.61 -1.92", "N -1.46 -3.43 -4.04"]}, "run_times": ["the ground state of a slab in VASP, in PBEsol and then RPBE and then r²SCAN (107 atoms): 1,585 s on 16 vCPUs (AMD EPYC).", "a core hole of a slab in VASP, in PBEsol and then RPBE and then r²SCAN, 4 runs (107 atoms): 2,473 to 3,105 s each on 16 vCPUs (AMD EPYC)."]}